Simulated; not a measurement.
{"molecule": "RhO(OH)", "what": "The cross section and rate for the ionisation of hydroxooxorhodium by electrons, with its polarisability, in the gas", "formula": "HO2Rh", "ligands": {"OH": "hydroxo"}, "about": "Each species is calculated as one molecule in vacuum, in its lowest form found. Molecules are chosen to fill series, and some have never been made.", "series": ["The ions of MO(OH), in the gas", "The ions of Rh(O)X, in the gas", "The ions of RhO(OH)ₙ, in the gas"], "method": {"structure": "The lowest form found of the neutral, a triplet, from starts that the learned potential OrbMol-v2 proposed. It was relaxed in ωB97X-D3(BJ), in PySCF.", "cross_section": "The binary-encounter-Bethe (BEB) model of Kim and Rudd (Phys. Rev. A 50, 3954), a formula with no fitted constant, on the binding and kinetic energies of Hartree–Fock orbitals from PySCF 2.15.1. Those are in def2-TZVP. The level with the largest share (87%) of the orbital that ωB97X-D3(BJ)'s ion lacks is moved to ωB97M-V's vertical ionisation energy, as is any that lies above that, and the others keep Hartree–Fock's energies, which are often too deep. The rates depend strongly on those levels, so they're rougher than the peak. It's the total over all the ions that a collision gives, but leaves out excitation followed by autoionisation. Orbitals of like energies are listed together. Atoms beyond Ne have that basis uncontracted, and SBKJC core potentials, after Huo and Kim (Chem. Phys. Lett. 319, 576). Ionisation from those cores is left out.", "on_G₀W₀'s_levels": "The same sum, on ωB97X-D3(BJ)'s orbitals in that basis, with their binding energies from PySCF's G₀W₀ (density-fitted, by analytic continuation), and with no level moved. Each estimates a band of the photoelectron spectrum, without spin–orbit coupling, though beyond about 20 eV a real band often breaks up into satellites. Levels that DFT puts deeper than 40 eV only keep DFT's energies, and are marked so. A level's make-up is Löwdin's, in the free atoms' orbitals. Each spin has levels of its own, which only roughly stand for the ion's multiplets.", "dipole_and_polarisability": "ωB97M-V without its VV10 term, in PySCF, with all electrons in x2c-TZVPPall and diffuse functions. The polarisability is the electronic part alone, from the dipole in small static fields."}, "checks_against_measurements": ["On 1 measured peak cross section of a transition metal's compound, BEB on Hartree–Fock's levels is off by 0.30 Å² (2.0%), but that is too few to judge. BEB on G₀W₀'s levels is off by 9.7%.", "The rates, and the cross sections away from the peak, aren't checked.", "On 23 measured first photoelectron bands of transition metals' compounds (mostly closed shells), G₀W₀ is off by a mean of 0.25 eV (2.6%) and at most 0.7 eV, which passes the limit of 5% that was set beforehand. Their deeper levels aren't checked.", "On 16 measured polarisabilities (of hydrides, halides, three metallocenes and OsO4), ωB97M-V is off by a mean of 0.31 Å³ (3.6%), which passes the limit of 6% that was set beforehand, as do its trends. It had no case like this one, so this counts as unchecked."], "doubts": ["Some of these results are doubtful; see the notes after them."], "vertical_ionisation_energy_eV": {"ωB97M-V": 9.54, "PBE0-D3(BJ)": 9.48, "r²SCAN-D4": 9.32, "B2GP-PLYP-D3(BJ)": 9.98, "CCSD(T)": 9.5}, "Hartree–Fock_orbitals_[binding_eV,kinetic_eV,electrons]": [[10.7, 63.2, 1, "moved to the ionisation energy"], [11.4, 71.3, 1], [12.0, 72.1, 2], [12.6, 71.7, 1], [13.0, 71.0, 1], [13.3, 74.4, 2], [13.5, 62.0, 2], [14.5, 68.0, 1], [14.6, 58.7, 1], [16.2, 66.7, 1], [16.7, 62.0, 1], [17.4, 66.1, 1], [17.9, 54.7, 1], [19.0, 64.2, 1], [19.5, 63.5, 1], [32.2, 80.6, 1], [34.7, 73.8, 2], [37.0, 85.6, 1], [65.3, 65.0, 3], [66.9, 65.2, 2], [68.5, 64.8, 1], [103.9, 43.3, 2], [559.7, 794.5, 4]], "BEB_cross_section_Å²": {"10 eV": 0.0208, "12 eV": 0.135, "15 eV": 0.752, "20 eV": 2.24, "30 eV": 4.61, "50 eV": 6.83, "70 eV": 7.58, "100 eV": 7.79, "200 eV": 6.77, "500 eV": 4.3, "1000 eV": 2.69}, "its_peak": {"eV": 94, "Å²": 7.8}, "BEB_rate_coefficient_for_Maxwellian_electrons_m³_per_s": {"kT = 2 eV": {"value": 1.2e-16, "with_the_methods'_highest_and_lowest_ionisation_energies": [1e-16, 1.2e-16]}, "kT = 3 eV": {"value": 1.1e-15, "with_the_methods'_highest_and_lowest_ionisation_energies": [1e-15, 1.1e-15]}, "kT = 5 eV": {"value": 8e-15, "with_the_methods'_highest_and_lowest_ionisation_energies": [7.7e-15, 8.1e-15]}, "kT = 10 eV": {"value": 4.6e-14, "with_the_methods'_highest_and_lowest_ionisation_energies": [4.5e-14, 4.6e-14]}}, "on_G₀W₀'s_levels": {"G₀W₀_levels_[binding_eV,kinetic_eV,electrons,make-up]": [[9.5, 58.9, 1, "38% Rh 4d, 35% O 2p"], [10.0, 72.7, 1, "69% Rh 4d, 29% O 2p"], [10.1, 78.5, 2, "63% Rh 4d, 34% O 2p"], [10.7, 71.4, 1, "57% Rh 4d, 42% O 2p"], [11.1, 75.5, 1, "81% Rh 4d"], [11.8, 64.5, 1, "78% O 2p, 20% Rh 4d"], [12.2, 63.6, 2, "68% O 2p, 30% Rh 4d"], [12.8, 63.0, 2, "65% O 2p, 33% Rh 4d"], [13.8, 60.9, 1, "63% O 2p, 32% Rh 4d"], [14.4, 65.4, 2, "62% O 2p, 30% Rh 4d"], [14.9, 68.8, 1, "58% O 2p, 36% Rh 4d"], [15.2, 66.1, 1, "51% O 2p, 46% Rh 4d"], [17.1, 57.8, 2, "64% O 2p, 20% Rh 4d"], [28.2, 83.5, 1, "86% O 2s"], [29.6, 83.8, 1, "87% O 2s"], [30.4, 75.4, 2, "76% O 2s"], [57.7, 65.7, 2, "100% Rh 4p", "DFT's"], [58.7, 65.2, 3, "99% Rh 4p", "DFT's"], [60.7, 65.1, 1, "97% Rh 4p", "DFT's"], [92.1, 43.9, 2, "98% Rh 4s", "DFT's"], [523.8, 793.9, 4, "100% O 1s", "DFT's"]], "BEB_cross_section_Å²": {"10 eV": 0.0281, "12 eV": 0.418, "15 eV": 1.47, "20 eV": 3.45, "30 eV": 6.15, "50 eV": 8.57, "70 eV": 9.32, "100 eV": 9.42, "200 eV": 8.02, "500 eV": 5.01, "1000 eV": 3.12}, "its_peak": {"eV": 88, "Å²": 9.47}, "BEB_rate_coefficient_for_Maxwellian_electrons_m³_per_s": {"kT = 2 eV": 2.4e-16, "kT = 3 eV": 1.9e-15, "kT = 5 eV": 1.2e-14, "kT = 10 eV": 6.3e-14}, "agreement": "Its first level, at 9.45 eV, is 1% below ωB97M-V's vertical ionisation energy. Its peak is 21% above that on Hartree–Fock's levels, and its rate at kT = 3 eV is 80% above theirs."}, "in_ωB97M-V": {"dipole_moment_D": 1.87, "mean_polarisability_Å³": 6.45}, "atoms_in_ωB97X-D3(BJ)_Å": "Rh 0.000 0.000 0.000; O 1.355 -0.947 -0.134; O -1.654 0.043 0.878; H -1.663 0.252 1.818", "notes_on_the_results": {"doubts": ["In the reference determinant of CCSD(T), RhO(OH)⁺ at the neutral's structure is a mixture of spins (⟨S²⟩ is 1.17, against 0.75 for a pure doublet), which makes CCSD(T) and B2GP-PLYP-D3(BJ) less sure."]}, "run_times": ["ωB97X-D3(BJ) relaxations of a neutral species, with its vibrations, and its single points in four functionals and with spin–orbit coupling, and its ions at that structure, its Hartree–Fock orbitals and its dipole in small fields, in PySCF (4 atoms): 641 s on 4 vCPUs (AMD EPYC).", "ωB97X-D3(BJ) single points of a neutral and its cation, with the neutral's Hartree–Fock orbitals and G0W0 levels, in PySCF (4 atoms): 21 s on 4 vCPUs (AMD EPYC)."]}